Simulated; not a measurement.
{"formula": "Hf4Ni2SbP", "space_group": "Pm", "property": "plasma frequency and Fermi velocity", "method": {"name": "r²SCAN", "program": "The DFT code and BoltzTraP2 26.3.1", "known_error": "In our tests on 28 metals, its plasma frequencies missed the measured ones by 13% in the median and were mostly too high, most of all in the magnets Fe and FeSn, at 1.7 and 2.6 times the measured."}, "notes": ["BoltzTraP2 interpolated the bands from 392 irreducible k-points. The sums over the Fermi surface are at 300 K, without spin–orbit coupling. The plasma frequency is Drude's, unscreened. All electrons are taken to have one mean free path λ, which isn't calculated. Correlations that make electrons heavier are left out."], "values": {"plasma_frequency_eV": 2.83, "rms_fermi_velocity_1e5_m_per_s": 2.96, "resistivity_times_mean_free_path_1e-16_ohm_m2": 20.2, "lowest_plasma_frequency_eV": 1.66, "highest_plasma_frequency_eV": 4.02, "resistivity_times_mean_free_path_along_best_axis_1e-16_ohm_m2": 11.1, "resistivity_times_mean_free_path_along_worst_axis_1e-16_ohm_m2": 50.1}, "structure": {"cell": {"a": 5.335, "b": 3.658, "c": 7.656, "beta": 109.35}, "sites": [["Hf", "1a", 0, 0, 0], ["Hf", "1a", 0.4971, 0, 0.516], ["Hf", "1b", 0.0895, 0.5, 0.68], ["Hf", "1b", 0.5317, 0.5, 0.1252], ["Ni", "1a", 0.439, 0, 0.8681], ["Ni", "1b", 0.1724, 0.5, 0.2793], ["Sb", "1a", 0.9184, 0, 0.3684], ["P", "1b", 0.6483, 0.5, 0.7888]], "relaxed_in": "r²SCAN", "starting_structure": "a calculated one from the Open Quantum Materials Database"}, "ground_state": {"method": "r²SCAN", "program": "dft", "energy_above_hull_meV_per_atom": 47, "magnetic_order": "none"}, "notes_on_the_results": {"notes": ["The plasma frequency is 4.02 eV along b, 2.25 at 7° from the normal to the bc plane and 1.66 at 7° from c, with a root mean square of 2.83. On their own k-mesh, these sums have 0.62 states per eV and atom at the Fermi level.", "The resistivity times λ is 11.1 × 10⁻¹⁶ Ω m² along b, 25.6 at 8° from a and 50.1 at 8° from the normal to the ab plane, with a harmonic mean of 20.2."]}, "run_times": {"this_property": ["r²SCAN single point with band energies, 3 runs (8 atoms, 320 k-points): from 15 s (bands at 162 k-points) to 44 s (bands at 320 k-points) on 16 vCPUs, summing to 95 s.", "BoltzTraP2, band interpolation and Boltzmann transport, 2 runs (8 atoms, 7 bands): 4 s (162 irreducible k-points) and 4 s (392 irreducible k-points) on 4 vCPUs (AMD EPYC).", "Together these used 26 vCPU-minutes."]}}